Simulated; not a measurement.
{"material": "amorphous LaSmO₃ on GaN", "family": "amorphous insulators on GaN and silicon carbide", "design": {"channel": "GaN", "host": "Sm", "guest": "La", "share": 0.5, "nitrogen": 0}, "what": "one periodic stack of amorphous LaSmO₃ and GaN(0001), with two interfaces", "formula": "Ga120La19Sm19H18N120O66", "method": "Quenched from the melt with the learned potential PET-MAD, and partly relaxed in r²SCAN (our DFT code) with the channel's inner planes held. The barriers use this stack's line-up, HSE06 edges for the channel, and dielectric-dependent PBE0 edges for the vibrating glass. The channel is two mirrored halves, whose backs are capped with hydrogen and face each other across a gap.", "check_against_measurements": {"summary": "Barriers for holes were compared with 18 photoemission values from three groups, mostly of simple oxides on GaN. A change of insulator within one group's values was 0.63 eV off, against 1.03 eV for predicting no change, but among the metal oxides alone it was hardly better than predicting no change. Barriers for electrons failed the same check (1.6 eV off, no better than no change), and oxynitrides, the interface's own dipole and the other properties are unchecked.", "properties": {"barrier for holes": {"bar": "missed, with an error in a change of 0.63 eV, where 0.5 was allowed and predicting no change gives 1.03", "least_change_taken_as_resolved": "0.65 eV"}}, "failed": {"barrier for electrons": "an error in a change of 1.63 eV, against a bar of 0.50 and 1.60 for predicting no change"}}, "known_limit": "Against 12 measured cases on GaN and SiC, ten of this method's conduction edges were within about 0.8 eV, as often high as low. MgO's was about 3 eV too low, and that of an oxide of Al and Ti 1.5 eV too high. So a change in the barrier for electrons between insulators was no better than predicting none. Where our DFT code holds a lanthanide's 4f shell in the core, it uses pslibrary's PAW files with an added f projector. That projector was set by agreement with VASP, so a repeat in VASP isn't wholly independent.", "caveats": ["The learned potential treated Sm as Y. DFT has Sm with its 4f shell in the core, so the edges leave out any 4f levels.", "By our own rule, a cell is partly crystallised if its cations' strongest Bragg peak is over half a perfect crystal's. Glassy ones have 0.15 to 0.4 of it, and some lie between.", "The hybrid's gaps of these glasses can miss those of real films by about 2 eV either way. Silica's is 9.9 eV against a measured 8.9 (Afanas'ev and Stesmans, 2000), and MgO's barriers on GaN are 2.3 eV for holes and 0.1 for electrons, against a measured 1.2 and 2.8 (Supardan and colleagues, 2019)."], "against_photoemission": "This very pair wasn't compared. In the check's La₂O₃ on GaN, the barrier for holes is 0.97 eV below one group's measured value. This design may miss by another amount.", "quench_ps": 13.8, "partly_crystallised": false, "strongest_bragg_peak_of_the_cations": 0.271, "barriers_ev": {"electrons": 1.435, "holes": 0.701}, "r2scan_gap_at_one_k_point_ev": 2.294, "largest_force_left_ev_angstrom": 0.182, "structure_from_learned_potential": {"lattice_angstrom": [[9.567, 5.524, 0.0], [-9.567, 5.524, 0.0], [0.0, 0.0, 46.415]], "sites_fractional": [["Ga", 0.0023, 0.4973, 0.6049], ["Ga", 0.1677, 0.8259, 0.6067], ["Ga", 0.9994, 0.9985, 0.6074], ["Ga", 0.1635, 0.3274, 0.6057], ["Ga", 0.3323, 0.659, 0.6061], ["Ga", 0.3331, 0.1575, 0.6058], ["Ga", 0.4935, 0.4887, 0.6032], ["Ga", 0.6684, 0.8296, 0.6036], ["Ga", 0.498, 0.9949, 0.6024], ["Ga", 0.668, 0.3409, 0.6043], ["Ga", 0.8317, 0.6664, 0.5943], ["Ga", 0.8325, 0.1662, 0.6044], ["N", 0.1685, 0.6631, 0.5911], ["N", 0.3289, 0.9916, 0.5904], ["N", 0.1663, 0.1616, 0.5918], ["N", 0.329, 0.4941, 0.5906], ["N", 0.4995, 0.8267, 0.5909], ["N", 0.4968, 0.3249, 0.59], ["N", 0.6609, 0.6588, 0.589], ["N", 0.8349, 0.9992, 0.591], ["N", 0.6655, 0.1688, 0.5911], ["N", 0.837, 0.501, 0.5895], ["N", 0.0024, 0.8331, 0.5916], ["N", 0.9993, 0.3305, 0.5908], ["Ga", 0.1675, 0.6667, 0.5491], ["Ga", 0.3325, 0.9994, 0.5487], ["Ga", 0.1671, 0.1666, 0.5495], ["Ga", 0.3318, 0.4993, 0.5488], ["Ga", 0.4991, 0.8317, 0.5487], ["Ga", 0.4991, 0.3315, 0.5484], ["Ga", 0.6634, 0.6657, 0.5469], ["Ga", 0.8343, 0.0005, 0.5489], ["Ga", 0.6668, 0.167, 0.5488], ["Ga", 0.834, 0.4975, 0.5472], ["Ga", 0.0039, 0.8369, 0.5481], ["Ga", 0.0005, 0.3329, 0.5488], ["N", 0.0, 0.5, 0.5348], ["N", 0.1667, 0.8333, 0.5348], ["N", 0.0, 0.0, 0.5348], ["N", 0.1667, 0.3333, 0.5348], ["N", 0.3333, 0.6667, 0.5348], ["N", 0.3333, 0.1667, 0.5348], ["N", 0.5, 0.5, 0.5348], ["N", 0.6667, 0.8333, 0.5348], ["N", 0.5, 0.0, 0.5348], ["N", 0.6667, 0.3333, 0.5348], ["N", 0.8333, 0.6667, 0.5348], ["N", 0.8333, 0.1667, 0.5348], ["Ga", 0.0, 0.5, 0.4926], ["Ga", 0.1667, 0.8333, 0.4926], ["Ga", 0.0, 0.0, 0.4926], ["Ga", 0.1667, 0.3333, 0.4926], ["Ga", 0.3333, 0.6667, 0.4926], ["Ga", 0.3333, 0.1667, 0.4926], ["Ga", 0.5, 0.5, 0.4926], ["Ga", 0.6667, 0.8333, 0.4926], ["Ga", 0.5, 0.0, 0.4926], ["Ga", 0.6667, 0.3333, 0.4926], ["Ga", 0.8333, 0.6667, 0.4926], ["Ga", 0.8333, 0.1667, 0.4926], ["N", 0.1667, 0.6667, 0.4788], ["N", 0.3333, 1.0, 0.4788], ["N", 0.1667, 0.1667, 0.4788], ["N", 0.3333, 0.5, 0.4788], ["N", 0.5, 0.8333, 0.4788], ["N", 0.5, 0.3333, 0.4788], ["N", 0.6667, 0.6667, 0.4788], ["N", 0.8333, 1.0, 0.4788], ["N", 0.6667, 0.1667, 0.4788], ["N", 0.8333, 0.5, 0.4788], ["N", 0.0, 0.8333, 0.4788], ["N", 1.0, 0.3333, 0.4788], ["Ga", 0.1667, 0.6667, 0.4366], ["Ga", 0.3333, 1.0, 0.4366], ["Ga", 0.1667, 0.1667, 0.4366], ["Ga", 0.3333, 0.5, 0.4366], ["Ga", 0.5, 0.8333, 0.4366], ["Ga", 0.5, 0.3333, 0.4366], ["Ga", 0.6667, 0.6667, 0.4366], ["Ga", 0.8333, 1.0, 0.4366], ["Ga", 0.6667, 0.1667, 0.4366], ["Ga", 0.8333, 0.5, 0.4366], ["Ga", 0.0, 0.8333, 0.4366], ["Ga", 1.0, 0.3333, 0.4366], ["N", 0.0, 0.5, 0.4228], ["N", 0.1667, 0.8333, 0.4228], ["N", 0.0, 0.0, 0.4228], ["N", 0.1667, 0.3333, 0.4228], ["N", 0.3333, 0.6667, 0.4228], ["N", 0.3333, 0.1667, 0.4228], ["N", 0.5, 0.5, 0.4228], ["N", 0.6667, 0.8333, 0.4228], ["N", 0.5, 0.0, 0.4228], ["N", 0.6667, 0.3333, 0.4228], ["N", 0.8333, 0.6667, 0.4228], ["N", 0.8333, 0.1667, 0.4228], ["Ga", 0.0, 0.5, 0.3807], ["Ga", 0.1667, 0.8333, 0.3807], ["Ga", 0.0, 0.0, 0.3807], ["Ga", 0.1667, 0.3333, 0.3807], ["Ga", 0.3333, 0.6667, 0.3807], ["Ga", 0.3333, 0.1667, 0.3807], ["Ga", 0.5, 0.5, 0.3807], ["Ga", 0.6667, 0.8333, 0.3807], ["Ga", 0.5, 0.0, 0.3807], ["Ga", 0.6667, 0.3333, 0.3807], ["Ga", 0.8333, 0.6667, 0.3807], ["Ga", 0.8333, 0.1667, 0.3807], ["N", 0.1667, 0.6667, 0.3669], ["N", 0.3333, 1.0, 0.3669], ["N", 0.1667, 0.1667, 0.3669], ["N", 0.3333, 0.5, 0.3669], ["N", 0.5, 0.8333, 0.3669], ["N", 0.5, 0.3333, 0.3669], ["N", 0.6667, 0.6667, 0.3669], ["N", 0.8333, 1.0, 0.3669], ["N", 0.6667, 0.1667, 0.3669], ["N", 0.8333, 0.5, 0.3669], ["N", 0.0, 0.8333, 0.3669], ["N", 1.0, 0.3333, 0.3669], ["H", 0.3333, 1.0, 0.3449], ["H", 0.1667, 0.1667, 0.3449], ["H", 0.3333, 0.5, 0.3449], ["H", 0.5, 0.8333, 0.3449], ["H", 0.6667, 0.6667, 0.3449], ["H", 0.6667, 0.1667, 0.3449], ["H", 0.8333, 0.5, 0.3449], ["H", 0.0, 0.8333, 0.3449], ["H", 1.0, 0.3333, 0.3449], ["Ga", 0.0023, 0.5092, 0.0015], ["Ga", 0.1726, 0.8391, 0.0128], ["Ga", 0.0074, 0.0047, 0.9968], ["Ga", 0.1662, 0.338, 0.9981], ["Ga", 0.3352, 0.6722, 0.0016], ["Ga", 0.3381, 0.1734, 0.9984], ["Ga", 0.4943, 0.5026, 0.9981], ["Ga", 0.6742, 0.8356, 0.9995], ["Ga", 0.5008, 0.0045, 0.0015], ["Ga", 0.6681, 0.3375, 0.0004], ["Ga", 0.8328, 0.6674, 0.0014], ["Ga", 0.8318, 0.166, 0.9994], ["N", 0.1698, 0.6702, 0.0167], ["N", 0.3369, 0.0087, 0.0156], ["N", 0.1692, 0.171, 0.0123], ["N", 0.3311, 0.503, 0.0139], ["N", 0.5063, 0.8383, 0.0139], ["N", 0.5008, 0.3391, 0.0134], ["N", 0.6653, 0.666, 0.0136], ["N", 0.8411, 0.0027, 0.013], ["N", 0.6677, 0.17, 0.0142], ["N", 0.834, 0.5034, 0.015], ["N", 0.0021, 0.8371, 0.0141], ["N", 0.9991, 0.3376, 0.0129], ["Ga", 0.1669, 0.6637, 0.0583], ["Ga", 0.3377, 0.0052, 0.0578], ["Ga", 0.167, 0.1673, 0.0548], ["Ga", 0.3332, 0.4993, 0.0557], ["Ga", 0.5015, 0.834, 0.0559], ["Ga", 0.5003, 0.3348, 0.0553], ["Ga", 0.6651, 0.6659, 0.0557], ["Ga", 0.8345, 0.0005, 0.0552], ["Ga", 0.668, 0.1679, 0.056], ["Ga", 0.833, 0.4999, 0.0564], ["Ga", 0.9965, 0.8341, 0.0571], ["Ga", 0.0001, 0.3331, 0.0553], ["N", 0.0, 0.5, 0.0697], ["N", 0.1667, 0.8333, 0.0697], ["N", 0.0, 0.0, 0.0697], ["N", 0.1667, 0.3333, 0.0697], ["N", 0.3333, 0.6667, 0.0697], ["N", 0.3333, 0.1667, 0.0697], ["N", 0.5, 0.5, 0.0697], ["N", 0.6667, 0.8333, 0.0697], ["N", 0.5, 0.0, 0.0697], ["N", 0.6667, 0.3333, 0.0697], ["N", 0.8333, 0.6667, 0.0697], ["N", 0.8333, 0.1667, 0.0697], ["Ga", 0.0, 0.5, 0.1119], ["Ga", 0.1667, 0.8333, 0.1119], ["Ga", 0.0, 0.0, 0.1119], ["Ga", 0.1667, 0.3333, 0.1119], ["Ga", 0.3333, 0.6667, 0.1119], ["Ga", 0.3333, 0.1667, 0.1119], ["Ga", 0.5, 0.5, 0.1119], ["Ga", 0.6667, 0.8333, 0.1119], ["Ga", 0.5, 0.0, 0.1119], ["Ga", 0.6667, 0.3333, 0.1119], ["Ga", 0.8333, 0.6667, 0.1119], ["Ga", 0.8333, 0.1667, 0.1119], ["N", 0.1667, 0.6667, 0.1257], ["N", 0.3333, 1.0, 0.1257], ["N", 0.1667, 0.1667, 0.1257], ["N", 0.3333, 0.5, 0.1257], ["N", 0.5, 0.8333, 0.1257], ["N", 0.5, 0.3333, 0.1257], ["N", 0.6667, 0.6667, 0.1257], ["N", 0.8333, 1.0, 0.1257], ["N", 0.6667, 0.1667, 0.1257], ["N", 0.8333, 0.5, 0.1257], ["N", 0.0, 0.8333, 0.1257], ["N", 1.0, 0.3333, 0.1257], ["Ga", 0.1667, 0.6667, 0.1679], ["Ga", 0.3333, 1.0, 0.1679], ["Ga", 0.1667, 0.1667, 0.1679], ["Ga", 0.3333, 0.5, 0.1679], ["Ga", 0.5, 0.8333, 0.1679], ["Ga", 0.5, 0.3333, 0.1679], ["Ga", 0.6667, 0.6667, 0.1679], ["Ga", 0.8333, 1.0, 0.1679], ["Ga", 0.6667, 0.1667, 0.1679], ["Ga", 0.8333, 0.5, 0.1679], ["Ga", 0.0, 0.8333, 0.1679], ["Ga", 1.0, 0.3333, 0.1679], ["N", 0.0, 0.5, 0.1817], ["N", 0.1667, 0.8333, 0.1817], ["N", 0.0, 0.0, 0.1817], ["N", 0.1667, 0.3333, 0.1817], ["N", 0.3333, 0.6667, 0.1817], ["N", 0.3333, 0.1667, 0.1817], ["N", 0.5, 0.5, 0.1817], ["N", 0.6667, 0.8333, 0.1817], ["N", 0.5, 0.0, 0.1817], ["N", 0.6667, 0.3333, 0.1817], ["N", 0.8333, 0.6667, 0.1817], ["N", 0.8333, 0.1667, 0.1817], ["Ga", 0.0, 0.5, 0.2238], ["Ga", 0.1667, 0.8333, 0.2238], ["Ga", 0.0, 0.0, 0.2238], ["Ga", 0.1667, 0.3333, 0.2238], ["Ga", 0.3333, 0.6667, 0.2238], ["Ga", 0.3333, 0.1667, 0.2238], ["Ga", 0.5, 0.5, 0.2238], ["Ga", 0.6667, 0.8333, 0.2238], ["Ga", 0.5, 0.0, 0.2238], ["Ga", 0.6667, 0.3333, 0.2238], ["Ga", 0.8333, 0.6667, 0.2238], ["Ga", 0.8333, 0.1667, 0.2238], ["N", 0.1667, 0.6667, 0.2376], ["N", 0.3333, 1.0, 0.2376], ["N", 0.1667, 0.1667, 0.2376], ["N", 0.3333, 0.5, 0.2376], ["N", 0.5, 0.8333, 0.2376], ["N", 0.5, 0.3333, 0.2376], ["N", 0.6667, 0.6667, 0.2376], ["N", 0.8333, 1.0, 0.2376], ["N", 0.6667, 0.1667, 0.2376], ["N", 0.8333, 0.5, 0.2376], ["N", 0.0, 0.8333, 0.2376], ["N", 1.0, 0.3333, 0.2376], ["H", 0.3333, 1.0, 0.2596], ["H", 0.1667, 0.1667, 0.2596], ["H", 0.3333, 0.5, 0.2596], ["H", 0.5, 0.8333, 0.2596], ["H", 0.6667, 0.6667, 0.2596], ["H", 0.6667, 0.1667, 0.2596], ["H", 0.8333, 0.5, 0.2596], ["H", 0.0, 0.8333, 0.2596], ["H", 1.0, 0.3333, 0.2596], ["O", 0.3056, 0.6868, 0.7195], ["O", 0.0742, 0.1748, 0.7956], ["La", 0.035, 0.1153, 0.7452], ["La", 0.8098, 0.991, 0.6731], ["O", 0.3992, 0.1748, 0.799], ["La", 0.7623, 0.2948, 0.8592], ["O", 0.6813, 0.354, 0.9612], ["O", 0.3383, 0.3148, 0.7552], ["O", 0.5248, 0.8187, 0.813], ["O", 0.7478, 0.3662, 0.9058], ["O", 0.5459, 0.6866, 0.7541], ["Sm", 0.314, 0.494, 0.7397], ["O", 0.3191, 0.4062, 0.8992], ["O", 0.6933, 0.3804, 0.6435], ["Sm", 0.534, 0.6411, 0.6695], ["O", 0.9124, 0.9508, 0.8818], ["O", 0.8159, 0.1635, 0.644], ["O", 0.9918, 0.7927, 0.7003], ["O", 0.6922, 0.8074, 0.6415], ["O", 0.798, 0.3289, 0.8089], ["Sm", 0.5394, 0.8582, 0.732], ["La", 0.6716, 0.5359, 0.9344], ["O", 0.5808, 0.0747, 0.844], ["La", 0.3496, 0.072, 0.8453], ["La", 0.8536, 0.0057, 0.9258], ["O", 0.3543, 0.1724, 0.9592], ["O", 0.8476, 0.1709, 0.7701], ["O", 0.9972, 0.5017, 0.6441], ["La", 0.2174, 0.1949, 0.9265], ["O", 0.1092, 0.9308, 0.8357], ["La", 0.9252, 0.3637, 0.9349], ["O", 0.9313, 0.6207, 0.8431], ["O", 0.3319, 0.6476, 0.6465], ["O", 0.1648, 0.347, 0.9587], ["O", 0.4775, 0.4654, 0.6418], ["Sm", 0.6465, 0.1852, 0.6612], ["Sm", 0.2856, 0.6812, 0.8074], ["O", 0.8226, 0.8308, 0.825], ["O", 0.0106, 0.2248, 0.9085], ["O", 0.3111, 0.8193, 0.8497], ["Sm", 0.3617, 0.832, 0.6704], ["O", 0.1627, 0.8089, 0.6466], ["La", 0.6395, 0.3968, 0.7972], ["La", 0.1388, 0.7494, 0.7334], ["O", 0.6553, 0.599, 0.8868], ["O", 0.2009, 0.1416, 0.7053], ["La", 0.8792, 0.6049, 0.667], ["Sm", 0.9883, 0.7688, 0.8018], ["La", 0.075, 0.7796, 0.9462], ["Sm", 0.4721, 0.4134, 0.867], ["Sm", 0.115, 0.6605, 0.8689], ["O", 0.0335, 0.9925, 0.9571], ["Sm", 0.3131, 0.3, 0.6686], ["Sm", 0.1517, 0.969, 0.6747], ["La", 0.8379, 0.3133, 0.7333], ["O", 0.48, 0.5118, 0.9583], ["Sm", 0.2967, 0.5362, 0.9316], ["O", 0.8215, 0.1559, 0.9602], ["La", 0.8003, 0.735, 0.733], ["O", 0.7095, 0.1487, 0.7019], ["O", 0.6225, 0.2642, 0.7562], ["O", 0.0214, 0.5607, 0.9633], ["O", 0.3296, 0.1372, 0.6455], ["O", 0.3064, 0.9419, 0.7046], ["O", 0.9624, 0.5275, 0.7056], ["O", 0.6975, 0.6171, 0.6922], ["O", 0.5813, 0.324, 0.8459], ["O", 0.3526, 0.4785, 0.6946], ["La", 0.3872, 0.1303, 0.7451], ["O", 0.3244, 0.6947, 0.963], ["O", 0.0341, 0.89, 0.7599], ["O", 0.9404, 0.2217, 0.8441], ["O", 0.4969, 0.5044, 0.8211], ["O", 0.633, 0.0167, 0.9074], ["O", 0.4712, 0.9995, 0.9628], ["O", 0.4254, 0.7259, 0.9044], ["O", 0.2357, 0.2492, 0.8479], ["O", 0.5585, 0.8446, 0.6871], ["Sm", 0.13, 0.3582, 0.8717], ["O", 0.498, 0.9932, 0.642], ["La", 0.1256, 0.4653, 0.6777], ["Sm", 0.9981, 0.0507, 0.8377], ["O", 0.8048, 0.9437, 0.7256], ["O", 0.2368, 0.4812, 0.786], ["O", 0.1156, 0.5139, 0.9019], ["O", 0.1265, 0.6956, 0.7837], ["Sm", 0.5167, 0.8553, 0.9418], ["La", 0.5428, 0.1719, 0.9281], ["La", 0.6312, 0.0743, 0.7938], ["O", 0.392, 0.1891, 0.8942], ["O", 0.1424, 0.5148, 0.8388], ["O", 0.6837, 0.8364, 0.9599], ["O", 0.153, 0.3167, 0.6457], ["La", 0.5362, 0.8658, 0.8655], ["O", 0.017, 0.7434, 0.9015], ["Sm", 0.0031, 0.3345, 0.8025], ["O", 0.0769, 0.3414, 0.7265], ["Sm", 0.2998, 0.3184, 0.8011], ["Sm", 0.8597, 0.7411, 0.8681], ["Sm", 0.6277, 0.7033, 0.7996], ["O", 0.7723, 0.6293, 0.7806], ["O", 0.8539, 0.6876, 0.9617], ["O", 0.9946, 0.9833, 0.6469], ["O", 0.455, 0.956, 0.7613]]}, "structure_after_r2scan": {"lattice_angstrom": [[9.567, 5.524, 0.0], [-9.567, 5.524, 0.0], [0.0, 0.0, 46.415]], "sites_fractional": [["Ga", 0.0025, 0.5008, 0.6054], ["Ga", 0.1653, 0.8281, 0.6061], ["Ga", 0.9987, 0.0035, 0.6075], ["Ga", 0.1606, 0.3304, 0.605], ["Ga", 0.3307, 0.6591, 0.6049], ["Ga", 0.3376, 0.1591, 0.6063], ["Ga", 0.4893, 0.4859, 0.6025], ["Ga", 0.6669, 0.8284, 0.6031], ["Ga", 0.498, 0.9917, 0.6026], ["Ga", 0.6682, 0.341, 0.6031], ["Ga", 0.8307, 0.6672, 0.5948], ["Ga", 0.8283, 0.1723, 0.6058], ["N", 0.1672, 0.6655, 0.5906], ["N", 0.3299, 0.9925, 0.5906], ["N", 0.1693, 0.1643, 0.5924], ["N", 0.3268, 0.4939, 0.5896], ["N", 0.4993, 0.8256, 0.59], ["N", 0.4967, 0.3251, 0.5893], ["N", 0.6589, 0.6573, 0.589], ["N", 0.8329, 0.0034, 0.5917], ["N", 0.6616, 0.1679, 0.5904], ["N", 0.8375, 0.5027, 0.5892], ["N", 0.9998, 0.8362, 0.5915], ["N", 0.9959, 0.3326, 0.5906], ["Ga", 0.1671, 0.6667, 0.5491], ["Ga", 0.333, 0.9997, 0.5489], ["Ga", 0.1679, 0.167, 0.5499], ["Ga", 0.3315, 0.4993, 0.5484], ["Ga", 0.4991, 0.8318, 0.5484], ["Ga", 0.4989, 0.3313, 0.5482], ["Ga", 0.6632, 0.6654, 0.5471], ["Ga", 0.8342, 0.0018, 0.5495], ["Ga", 0.6663, 0.1666, 0.5487], ["Ga", 0.8343, 0.498, 0.5473], ["Ga", 0.0035, 0.8372, 0.5484], ["Ga", 0.9996, 0.3331, 0.549], ["N", 0.0, 0.5, 0.5348], ["N", 0.1667, 0.8333, 0.5348], ["N", 0.0, 0.0, 0.5348], ["N", 0.1667, 0.3333, 0.5348], ["N", 0.3333, 0.6667, 0.5348], ["N", 0.3333, 0.1667, 0.5348], ["N", 0.5, 0.5, 0.5348], ["N", 0.6667, 0.8333, 0.5348], ["N", 0.5, 0.0, 0.5348], ["N", 0.6667, 0.3333, 0.5348], ["N", 0.8333, 0.6667, 0.5348], ["N", 0.8333, 0.1667, 0.5348], ["Ga", 0.0, 0.5, 0.4926], ["Ga", 0.1667, 0.8333, 0.4926], ["Ga", 0.0, 0.0, 0.4926], ["Ga", 0.1667, 0.3333, 0.4926], ["Ga", 0.3333, 0.6667, 0.4926], ["Ga", 0.3333, 0.1667, 0.4926], ["Ga", 0.5, 0.5, 0.4926], ["Ga", 0.6667, 0.8333, 0.4926], ["Ga", 0.5, 0.0, 0.4926], ["Ga", 0.6667, 0.3333, 0.4926], ["Ga", 0.8333, 0.6667, 0.4926], ["Ga", 0.8333, 0.1667, 0.4926], ["N", 0.1667, 0.6667, 0.4788], ["N", 0.3333, 1.0, 0.4788], ["N", 0.1667, 0.1667, 0.4788], ["N", 0.3333, 0.5, 0.4788], ["N", 0.5, 0.8333, 0.4788], ["N", 0.5, 0.3333, 0.4788], ["N", 0.6667, 0.6667, 0.4788], ["N", 0.8333, 1.0, 0.4788], ["N", 0.6667, 0.1667, 0.4788], ["N", 0.8333, 0.5, 0.4788], ["N", 0.0, 0.8333, 0.4788], ["N", 1.0, 0.3333, 0.4788], ["Ga", 0.1667, 0.6667, 0.4366], ["Ga", 0.3333, 1.0, 0.4366], ["Ga", 0.1667, 0.1667, 0.4366], ["Ga", 0.3333, 0.5, 0.4366], ["Ga", 0.5, 0.8333, 0.4366], ["Ga", 0.5, 0.3333, 0.4366], ["Ga", 0.6667, 0.6667, 0.4366], ["Ga", 0.8333, 1.0, 0.4366], ["Ga", 0.6667, 0.1667, 0.4366], ["Ga", 0.8333, 0.5, 0.4366], ["Ga", 0.0, 0.8333, 0.4366], ["Ga", 1.0, 0.3333, 0.4366], ["N", 0.0, 0.5, 0.4228], ["N", 0.1667, 0.8333, 0.4228], ["N", 0.0, 0.0, 0.4228], ["N", 0.1667, 0.3333, 0.4228], ["N", 0.3333, 0.6667, 0.4228], ["N", 0.3333, 0.1667, 0.4228], ["N", 0.5, 0.5, 0.4228], ["N", 0.6667, 0.8333, 0.4228], ["N", 0.5, 0.0, 0.4228], ["N", 0.6667, 0.3333, 0.4228], ["N", 0.8333, 0.6667, 0.4228], ["N", 0.8333, 0.1667, 0.4228], ["Ga", 0.0, 0.5, 0.3807], ["Ga", 0.1667, 0.8333, 0.3807], ["Ga", 0.0, 0.0, 0.3807], ["Ga", 0.1667, 0.3333, 0.3807], ["Ga", 0.3333, 0.6667, 0.3807], ["Ga", 0.3333, 0.1667, 0.3807], ["Ga", 0.5, 0.5, 0.3807], ["Ga", 0.6667, 0.8333, 0.3807], ["Ga", 0.5, 0.0, 0.3807], ["Ga", 0.6667, 0.3333, 0.3807], ["Ga", 0.8333, 0.6667, 0.3807], ["Ga", 0.8333, 0.1667, 0.3807], ["N", 0.1667, 0.6667, 0.3669], ["N", 0.3333, 1.0, 0.3669], ["N", 0.1667, 0.1667, 0.3669], ["N", 0.3333, 0.5, 0.3669], ["N", 0.5, 0.8333, 0.3669], ["N", 0.5, 0.3333, 0.3669], ["N", 0.6667, 0.6667, 0.3669], ["N", 0.8333, 1.0, 0.3669], ["N", 0.6667, 0.1667, 0.3669], ["N", 0.8333, 0.5, 0.3669], ["N", 0.0, 0.8333, 0.3669], ["N", 1.0, 0.3333, 0.3669], ["H", 0.3333, 1.0, 0.3449], ["H", 0.1667, 0.1667, 0.3449], ["H", 0.3333, 0.5, 0.3449], ["H", 0.5, 0.8333, 0.3449], ["H", 0.6667, 0.6667, 0.3449], ["H", 0.6667, 0.1667, 0.3449], ["H", 0.8333, 0.5, 0.3449], ["H", 0.0, 0.8333, 0.3449], ["H", 1.0, 0.3333, 0.3449], ["Ga", 0.0039, 0.5074, 0.9993], ["Ga", 0.1721, 0.8352, 0.0122], ["Ga", 0.0056, 0.0081, 0.9972], ["Ga", 0.1669, 0.3424, 0.0001], ["Ga", 0.3374, 0.6723, 0.0028], ["Ga", 0.3348, 0.1663, 0.9981], ["Ga", 0.4933, 0.494, 0.9984], ["Ga", 0.673, 0.8324, 0.9981], ["Ga", 0.5033, 0.0051, 0.0018], ["Ga", 0.668, 0.3354, 0.9999], ["Ga", 0.8357, 0.6677, 0.001], ["Ga", 0.833, 0.1669, 0.9998], ["N", 0.1678, 0.6664, 0.0166], ["N", 0.3365, 0.0046, 0.0157], ["N", 0.1698, 0.1726, 0.0125], ["N", 0.336, 0.5047, 0.0146], ["N", 0.5092, 0.8391, 0.0141], ["N", 0.4989, 0.3313, 0.0136], ["N", 0.6654, 0.6629, 0.0129], ["N", 0.8379, 0.0002, 0.0129], ["N", 0.6695, 0.1706, 0.0146], ["N", 0.8362, 0.5027, 0.0141], ["N", 0.004, 0.8393, 0.0138], ["N", 0.9982, 0.3375, 0.0137], ["Ga", 0.1661, 0.6629, 0.0581], ["Ga", 0.3373, 0.0046, 0.0576], ["Ga", 0.1671, 0.1676, 0.0548], ["Ga", 0.3341, 0.4997, 0.056], ["Ga", 0.5025, 0.8346, 0.0558], ["Ga", 0.5001, 0.3334, 0.0553], ["Ga", 0.6649, 0.6657, 0.0551], ["Ga", 0.8337, 1.0, 0.055], ["Ga", 0.6681, 0.1682, 0.056], ["Ga", 0.8335, 0.4996, 0.0557], ["Ga", 0.9968, 0.8345, 0.0568], ["Ga", 0.9995, 0.3336, 0.0555], ["N", 0.0, 0.5, 0.0697], ["N", 0.1667, 0.8333, 0.0697], ["N", 0.0, 0.0, 0.0697], ["N", 0.1667, 0.3333, 0.0697], ["N", 0.3333, 0.6667, 0.0697], ["N", 0.3333, 0.1667, 0.0697], ["N", 0.5, 0.5, 0.0697], ["N", 0.6667, 0.8333, 0.0697], ["N", 0.5, 0.0, 0.0697], ["N", 0.6667, 0.3333, 0.0697], ["N", 0.8333, 0.6667, 0.0697], ["N", 0.8333, 0.1667, 0.0697], ["Ga", 0.0, 0.5, 0.1119], ["Ga", 0.1667, 0.8333, 0.1119], ["Ga", 0.0, 0.0, 0.1119], ["Ga", 0.1667, 0.3333, 0.1119], ["Ga", 0.3333, 0.6667, 0.1119], ["Ga", 0.3333, 0.1667, 0.1119], ["Ga", 0.5, 0.5, 0.1119], ["Ga", 0.6667, 0.8333, 0.1119], ["Ga", 0.5, 0.0, 0.1119], ["Ga", 0.6667, 0.3333, 0.1119], ["Ga", 0.8333, 0.6667, 0.1119], ["Ga", 0.8333, 0.1667, 0.1119], ["N", 0.1667, 0.6667, 0.1257], ["N", 0.3333, 1.0, 0.1257], ["N", 0.1667, 0.1667, 0.1257], ["N", 0.3333, 0.5, 0.1257], ["N", 0.5, 0.8333, 0.1257], ["N", 0.5, 0.3333, 0.1257], ["N", 0.6667, 0.6667, 0.1257], ["N", 0.8333, 1.0, 0.1257], ["N", 0.6667, 0.1667, 0.1257], ["N", 0.8333, 0.5, 0.1257], ["N", 0.0, 0.8333, 0.1257], ["N", 1.0, 0.3333, 0.1257], ["Ga", 0.1667, 0.6667, 0.1679], ["Ga", 0.3333, 1.0, 0.1679], ["Ga", 0.1667, 0.1667, 0.1679], ["Ga", 0.3333, 0.5, 0.1679], ["Ga", 0.5, 0.8333, 0.1679], ["Ga", 0.5, 0.3333, 0.1679], ["Ga", 0.6667, 0.6667, 0.1679], ["Ga", 0.8333, 1.0, 0.1679], ["Ga", 0.6667, 0.1667, 0.1679], ["Ga", 0.8333, 0.5, 0.1679], ["Ga", 0.0, 0.8333, 0.1679], ["Ga", 1.0, 0.3333, 0.1679], ["N", 0.0, 0.5, 0.1817], ["N", 0.1667, 0.8333, 0.1817], ["N", 0.0, 0.0, 0.1817], ["N", 0.1667, 0.3333, 0.1817], ["N", 0.3333, 0.6667, 0.1817], ["N", 0.3333, 0.1667, 0.1817], ["N", 0.5, 0.5, 0.1817], ["N", 0.6667, 0.8333, 0.1817], ["N", 0.5, 0.0, 0.1817], ["N", 0.6667, 0.3333, 0.1817], ["N", 0.8333, 0.6667, 0.1817], ["N", 0.8333, 0.1667, 0.1817], ["Ga", 0.0, 0.5, 0.2238], ["Ga", 0.1667, 0.8333, 0.2238], ["Ga", 0.0, 0.0, 0.2238], ["Ga", 0.1667, 0.3333, 0.2238], ["Ga", 0.3333, 0.6667, 0.2238], ["Ga", 0.3333, 0.1667, 0.2238], ["Ga", 0.5, 0.5, 0.2238], ["Ga", 0.6667, 0.8333, 0.2238], ["Ga", 0.5, 0.0, 0.2238], ["Ga", 0.6667, 0.3333, 0.2238], ["Ga", 0.8333, 0.6667, 0.2238], ["Ga", 0.8333, 0.1667, 0.2238], ["N", 0.1667, 0.6667, 0.2376], ["N", 0.3333, 1.0, 0.2376], ["N", 0.1667, 0.1667, 0.2376], ["N", 0.3333, 0.5, 0.2376], ["N", 0.5, 0.8333, 0.2376], ["N", 0.5, 0.3333, 0.2376], ["N", 0.6667, 0.6667, 0.2376], ["N", 0.8333, 1.0, 0.2376], ["N", 0.6667, 0.1667, 0.2376], ["N", 0.8333, 0.5, 0.2376], ["N", 0.0, 0.8333, 0.2376], ["N", 1.0, 0.3333, 0.2376], ["H", 0.3333, 1.0, 0.2596], ["H", 0.1667, 0.1667, 0.2596], ["H", 0.3333, 0.5, 0.2596], ["H", 0.5, 0.8333, 0.2596], ["H", 0.6667, 0.6667, 0.2596], ["H", 0.6667, 0.1667, 0.2596], ["H", 0.8333, 0.5, 0.2596], ["H", 0.0, 0.8333, 0.2596], ["H", 1.0, 0.3333, 0.2596], ["O", 0.238, 0.6471, 0.7105], ["O", 0.0457, 0.2184, 0.7925], ["La", 0.9988, 0.1158, 0.7447], ["La", 0.7838, 0.9985, 0.6696], ["O", 0.3542, 0.1719, 0.7993], ["La", 0.7587, 0.3617, 0.8551], ["O", 0.6768, 0.3495, 0.9606], ["O", 0.3926, 0.3759, 0.7587], ["O", 0.542, 0.8655, 0.8161], ["O", 0.7103, 0.3799, 0.9039], ["O", 0.5578, 0.728, 0.7519], ["Sm", 0.3512, 0.5392, 0.7383], ["O", 0.3061, 0.4551, 0.9006], ["O", 0.6855, 0.3827, 0.6418], ["Sm", 0.5192, 0.6324, 0.6685], ["O", 0.8302, 0.9655, 0.8758], ["O", 0.7977, 0.1818, 0.6446], ["O", 0.9721, 0.7767, 0.701], ["O", 0.6909, 0.8017, 0.6409], ["O", 0.7784, 0.3483, 0.7966], ["Sm", 0.5732, 0.9316, 0.733], ["La", 0.6701, 0.5508, 0.9344], ["O", 0.5731, 0.1163, 0.848], ["La", 0.3217, 0.0983, 0.8461], ["La", 0.8524, 0.0215, 0.925], ["O", 0.3222, 0.1355, 0.9591], ["O", 0.7488, 0.0903, 0.763], ["O", 0.9961, 0.5142, 0.6442], ["La", 0.2341, 0.2518, 0.9315], ["O", 0.077, 0.9429, 0.8407], ["La", 0.8748, 0.3534, 0.9329], ["O", 0.9145, 0.6247, 0.8449], ["O", 0.3286, 0.6427, 0.6442], ["O", 0.1677, 0.3731, 0.9618], ["O", 0.4582, 0.4496, 0.6405], ["Sm", 0.5904, 0.1787, 0.6627], ["Sm", 0.3008, 0.7346, 0.8025], ["O", 0.8211, 0.8481, 0.8207], ["O", 0.014, 0.2405, 0.9107], ["O", 0.3062, 0.8653, 0.8423], ["Sm", 0.3398, 0.8136, 0.6716], ["O", 0.1574, 0.8196, 0.6455], ["La", 0.5953, 0.3993, 0.7883], ["La", 0.1116, 0.7259, 0.7339], ["O", 0.6479, 0.6286, 0.8889], ["O", 0.189, 0.1414, 0.7098], ["La", 0.8543, 0.5853, 0.6677], ["Sm", 0.9754, 0.778, 0.8014], ["La", 0.0826, 0.8255, 0.9458], ["Sm", 0.4619, 0.4475, 0.868], ["Sm", 0.1258, 0.7046, 0.869], ["O", 0.0225, 0.0021, 0.9571], ["Sm", 0.2848, 0.2841, 0.6678], ["Sm", 0.1305, 0.96, 0.6775], ["La", 0.7964, 0.3006, 0.7358], ["O", 0.4705, 0.4664, 0.9592], ["Sm", 0.217, 0.5553, 0.9311], ["O", 0.8233, 0.1591, 0.9608], ["La", 0.7788, 0.7356, 0.7308], ["O", 0.6697, 0.1316, 0.7026], ["O", 0.5648, 0.2233, 0.7548], ["O", 0.0259, 0.5488, 0.9603], ["O", 0.356, 0.1422, 0.6464], ["O", 0.2917, 0.9361, 0.7072], ["O", 0.9185, 0.5034, 0.7068], ["O", 0.671, 0.5916, 0.6945], ["O", 0.5647, 0.3602, 0.8388], ["O", 0.3277, 0.4651, 0.6937], ["La", 0.3223, 0.0994, 0.7481], ["O", 0.3243, 0.707, 0.9653], ["O", 0.0601, 0.9132, 0.7607], ["O", 0.9184, 0.2672, 0.8418], ["O", 0.4654, 0.54, 0.8233], ["O", 0.633, 0.0413, 0.9095], ["O", 0.4847, 0.0127, 0.9632], ["O", 0.344, 0.768, 0.9029], ["O", 0.2089, 0.2585, 0.8473], ["O", 0.541, 0.8296, 0.6903], ["Sm", 0.1099, 0.3766, 0.8706], ["O", 0.5041, 0.9763, 0.6418], ["La", 0.0923, 0.4449, 0.6803], ["Sm", 0.9646, 0.077, 0.8344], ["O", 0.8123, 0.952, 0.7182], ["O", 0.2404, 0.52, 0.7805], ["O", 0.0449, 0.5114, 0.8978], ["O", 0.0763, 0.6534, 0.7835], ["Sm", 0.5072, 0.8576, 0.9399], ["La", 0.5183, 0.1747, 0.9267], ["La", 0.5928, 0.0894, 0.7965], ["O", 0.3832, 0.2279, 0.8952], ["O", 0.1551, 0.5544, 0.8377], ["O", 0.6758, 0.8239, 0.9582], ["O", 0.1334, 0.317, 0.6441], ["La", 0.5359, 0.9138, 0.8659], ["O", 0.0192, 0.7994, 0.9018], ["Sm", 0.0094, 0.4149, 0.8013], ["O", 0.0082, 0.3041, 0.724], ["Sm", 0.2794, 0.3479, 0.801], ["Sm", 0.8532, 0.7748, 0.8675], ["Sm", 0.6183, 0.7265, 0.7992], ["O", 0.7592, 0.6397, 0.7781], ["O", 0.863, 0.6899, 0.9617], ["O", 0.9982, 0.0072, 0.6472], ["O", 0.3937, 0.9102, 0.7671]]}, "definitions": "The barrier for holes is the channel's valence edge less the insulator's, and that for electrons is the insulator's conduction edge less the channel's. By our own rule, the glass's valence edge passes over one filled level for every 20 anions, which in oxides usually puts it 0.2 to 0.7 eV under the highest, and with nitrogen can put it further. Its conduction edge passes over up to as many empty levels that are spread over fewer than ten atoms.", "run_times": ["r²SCAN and HSE06 on the channel's crystal in our DFT code (4 atoms): 11 s on 16 vCPUs (Intel Xeon).", "melt, quench and vibrations of the glass with PET-MAD, 6 runs (95 atoms): 1,414 to 2,015 s each on 4 vCPUs (AMD EPYC).", "r²SCAN relaxation of the glass in our DFT code, 6 runs (95 atoms): 332 to 1,106 s each on 16 vCPUs (Intel Xeon).", "levels of the glass in our DFT code, once with HSE06 and twice with dielectric-dependent PBE0, 6 runs (95 atoms): 405 to 576 s each on 16 vCPUs (Intel Xeon).", "melt and quench of the insulator on the channel with PET-MAD, 10 runs (272 atoms): 841 to 1,545 s each on 16 vCPUs (AMD EPYC, Intel Xeon).", "r²SCAN relaxation of the stack in our DFT code, 10 runs (362 atoms): 567 to 1,617 s each on 16 vCPUs (Intel Xeon)."]}